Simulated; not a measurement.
{"material": "Ga on InP(110)", "family": "semiconductors under one contact", "design": {"semiconductor": "InP", "face": "(110)", "contact": "Ga"}, "name": "Ga on InP(110)", "semiconductor": "InP", "semiconductor_face": "(110)", "contact": "Ga", "contact_structure": "α-gallium", "contact_space_group": "Cmce", "spin": "none, so any magnetic order is left out", "terminating_element": null, "segregated_element": null, "method": "Periodic cells of alternating semiconductor and contact, each with two interfaces and its own orientation of the contact, which takes the strain. The learned potential PET-MAD chose each cell's endings and arrangement. Our DFT code then relaxed all but the semiconductor's middle in r²SCAN (PAW, 480 eV). A barrier joins r²SCAN's Fermi level to the bulk's HSE06 band edges through the electrostatic potential in that middle, with spin–orbit coupling in the valence edge. It and the interface energy are means of the cell's two interfaces. The interface energy is against the bulk semiconductor and the strained contact, whose strain energy is the learned potential's, at the chemical potentials given, which are in the middle of any range that is left free, and against the pure element for any added atoms. That with no reservoir has each cell at the potentials that favour it least, of those that the two crystals allow. A relaxation has settled once its forces are under 0.12 eV/Å and the next step promises under 0.03 eV, or once they are under 0.35 eV/Å and two steps have gained under 0.03 eV.", "check_against_measurements": {"summary": "The calculated electron barriers were compared with 84 published values, for cleanly laid metals and a few silicides on 16 semiconductors, and their difference between two semiconductors under one contact was 0.42 eV off (root mean square), or 0.38 eV without two partly finished cases. Diamond, SiC, GaN and ZnO were then set aside, as their barriers had been 0.6 to 1.2 eV off in separate checks of changing the contact, and on the other eleven it was 0.30 eV off, against 0.58 eV for predicting none, with barriers that were 0.16 eV too low on average, and nearly 0.4 eV on ZnS, ZnTe and CdTe. The difference between two contacts on one III–V crystal was worse than predicting none, and so was that between two nitrides or other such compounds on Si or Ge. On Ge, counting a later comparison, six of the seven contacts that were calculated under 0.35 eV measure 0.49 to 0.60. The ordered alloys, InAs, GaSb, AlSb, AlP, BP, BAs, BeTe, CdSe, the polar faces of CdS, compound contacts on any of these but Si and Ge, hole barriers, interface energies and the effect of changing the face are unchecked.", "properties": {"electron barrier": {"bar": "missed, with an error in a change of 0.42 eV, against a bar of 0.40 and 1.50 for predicting no change, once two partly finished cases are counted", "least_change_taken_as_resolved": "0.45 eV"}}, "failed": {"a barrier's change between two contacts on one III–V crystal": "an error in a change of 0.22 eV, against a bar of 0.40 and 0.17 for predicting no change", "a barrier's change between two nitrides or other such compounds on Si or Ge": "an error in a change of 0.36 eV, against a bar of 0.40 and 0.26 for predicting no change"}}, "notes": ["every interface is clean and at 0 K; the search lets the outer 3 to 4 Å of each crystal mix, which for a reactive metal can take up most or all of the contact, as that may be only 11 Å thick", "the search is short and can miss the lowest arrangement, and the barriers have no image lowering or band bending", "the k-mesh is shifted to leave out the zone's centre, so states at a band's very edge aren't sampled; a negative barrier means that the Fermi level lies in the band, and its size is rough", "VASP supplied the band edges' small steps from the k-mesh to the true extrema, and the spin–orbit shift"], "caution": "Some of these results are doubtful; see the notes after them.", "electron_barrier_eV": 0.48, "hole_barrier_eV": 0.86, "hse06_band_gap_eV": 1.34, "interface_energy_J_per_m2": 0.52, "interface_energy_with_no_reservoir_J_per_m2": 0.59, "values_are": "means over the cells", "cells_without_a_result": 0, "barrier_standard_error_eV": 0.07, "barrier_standard_error_is": "from the 0.14 eV by which such a contact's cells usually scatter", "chemical_potentials_against_the_elements_eV": {"In": -0.38, "P": -0.38, "Ga": 0.0}, "cells": [{"contact_face": "(131)", "contact_strains_percent": [1.6, -6.2], "area_angstrom2": 73.9, "formula": "Ga56In36P41", "electron_barrier_eV": 0.51, "hole_barrier_eV": 0.82, "interface_energy_J_per_m2": 0.45, "k_mesh": [4, 4, 1], "largest_force_eV_per_angstrom": 0.095, "relaxation_settled": true, "thickest_mixed_layer_angstrom": 1.9, "contact_atoms": 56, "contact_atoms_over_3.6_angstrom_from_the_semiconductors": 42, "structure_from_the_learned_potential": {"lattice_angstrom": [[-4.174, 5.904, 0.0], [-8.349, -5.904, 0.0], [5.1, 3.349, 41.588]], "species": ["Ga", "Ga", "Ga", "Ga", "Ga", "Ga", "Ga", "Ga", "Ga", "Ga", "Ga", "Ga", "Ga", "Ga", "P", "In", "P", "P", "Ga", "Ga", "P", "P", "P", "In", "In", "In", "P", "In", "In", "P", "P", "In", "P", "In", "In", "In", "P", "P", "P", "In", "In", "In", "P", "P", "P", "In", "In", "In", "P", "P", "P", "In", "In", "In", "P", "P", "P", "In", "In", "In", "P", "P", "P", "In", "In", "In", "P", "P", "P", "In", "In", "P", "P", "In", "P", "In", "P", "In", "P", "In", "P", "In", "P", "In", "P", "In", "P", "P", "P", "Ga", "P", "In", "In", "P", "Ga", "Ga", "Ga", "Ga", "Ga", "Ga", "Ga", "Ga", "Ga", "Ga", "Ga", "Ga", "Ga", "Ga", "Ga", "Ga", "Ga", "Ga", "Ga", "Ga", "Ga", "Ga", "Ga", "Ga", "Ga", "Ga", "Ga", "Ga", "Ga", "Ga", "Ga", "Ga", "Ga", "Ga", "Ga", "Ga", "Ga", "Ga", "Ga"], "cartesian_positions_angstrom": [[-9.946, 0.868, -17.952], [-3.568, 2.104, -17.048], [-5.336, 1.2, -15.044], [-6.358, -3.701, -15.569], [-8.932, -3.98, -15.174], [-7.857, 2.494, -14.936], [-2.791, 0.77, -14.79], [-11.526, -0.441, -15.106], [-5.851, -1.484, -14.104], [-9.011, 0.173, -14.531], [-3.449, -1.292, -13.365], [-5.768, 2.854, -13.16], [-7.617, -2.914, -13.024], [-1.902, 2.608, -12.997], [-3.757, 4.184, -13.131], [-8.332, -0.027, -11.84], [-6.503, -4.459, -11.515], [-6.048, 1.331, -11.388], [-4.083, -0.051, -11.266], [-4.084, 5.771, -11.265], [-1.996, 1.154, -11.183], [-8.364, -1.372, -9.54], [-4.176, -1.525, -9.428], [-6.328, -2.945, -9.449], [-6.225, 2.918, -9.375], [-10.354, -2.971, -9.332], [-4.118, 4.392, -9.364], [-8.366, 0.004, -7.343], [-4.171, -0.024, -7.323], [-6.266, -4.392, -7.332], [-6.258, 1.455, -7.289], [-12.5, 0.002, -7.293], [-2.072, 1.451, -7.266], [-2.087, 2.952, -5.218], [-6.262, -2.952, -5.218], [-6.262, 2.952, -5.218], [-4.174, -1.476, -5.218], [-4.174, 4.428, -5.218], [-8.349, -1.476, -5.218], [-8.349, 0.0, -3.131], [-4.174, 0.0, -3.131], [0.0, 0.0, -3.131], [-2.087, 1.476, -3.131], [-10.436, 1.476, -3.131], [-6.262, 1.476, -3.131], [-6.262, 2.952, -1.044], [-2.087, 2.952, -1.044], [-6.262, -2.952, -1.044], [-8.349, -1.476, -1.044], [-4.174, -1.476, -1.044], [-4.174, 4.428, -1.044], [0.0, 0.0, 1.044], [-8.349, 0.0, 1.044], [-4.174, 0.0, 1.044], [-6.262, 1.476, 1.044], [-2.087, 1.476, 1.044], [-10.436, 1.476, 1.044], [-6.262, -2.952, 3.131], [-6.262, 2.952, 3.131], [-2.087, 2.952, 3.131], [-4.174, 4.428, 3.131], [-8.349, -1.476, 3.131], [-4.174, -1.476, 3.131], [-4.174, 0.0, 5.218], [0.0, 0.0, 5.218], [-8.349, 0.0, 5.218], [-10.436, 1.476, 5.218], [-6.262, 1.476, 5.218], [-2.087, 1.476, 5.218], [-6.268, 2.965, 7.281], [-6.262, -2.952, 7.304], [-8.355, -1.488, 7.301], [-4.18, -1.47, 7.31], [-2.098, 2.942, 7.318], [-4.176, 4.434, 7.317], [-8.353, -0.011, 9.388], [-10.429, 1.474, 9.393], [-4.201, 0.002, 9.406], [-6.272, 1.483, 9.35], [-4.172, 5.922, 9.402], [-2.109, 1.471, 9.42], [-6.258, 3.039, 11.369], [-8.363, -1.508, 11.465], [-6.288, -2.984, 11.504], [-4.207, -1.486, 11.495], [-2.1, 2.913, 11.542], [-4.158, 4.489, 11.529], [-6.252, 1.471, 13.332], [-10.563, 1.297, 13.521], [-4.204, 5.845, 13.489], [-2.005, 1.356, 13.624], [-8.331, -0.063, 13.585], [-4.211, -0.079, 13.65], [-4.117, 4.229, 15.28], [-2.071, 2.884, 15.495], [-5.854, 2.611, 15.308], [-6.284, -3.619, 15.649], [-8.33, -1.485, 15.826], [-5.332, -1.175, 15.862], [-8.01, 2.698, 16.506], [-9.236, 0.584, 17.457], [-8.174, -3.998, 17.305], [-2.373, 1.269, 17.434], [-4.972, 1.148, 17.183], [-4.693, 5.18, 17.373], [-6.971, -0.67, 17.96], [-3.266, -1.095, 17.823], [-11.158, 0.018, 19.049], [-5.273, 3.331, 19.061], [-7.552, -2.691, 19.447], [-10.029, -4.066, 19.752], [-7.794, 2.184, 19.12], [-7.932, 4.815, 20.37], [-9.776, -1.558, 20.517], [-3.704, 3.009, 21.128], [-9.619, 2.848, 20.872], [-5.526, 0.741, 19.757], [-4.077, 0.887, 22.411], [-9.916, 0.609, 22.119], [-2.335, 4.256, 23.134], [-4.914, -1.452, 22.859], [-7.336, 1.048, 21.638], [-3.958, 6.962, 21.314], [-5.614, 5.011, 21.267], [-7.479, -1.511, 21.976], [-6.289, 2.134, 23.734], [-8.426, -3.327, 23.433], [-1.822, 0.687, 23.632], [-9.342, 0.278, 24.591], [-8.512, 3.014, 24.842], [-1.935, 2.929, 25.368], [-4.178, 1.521, 25.176], [-10.975, 2.154, 25.307]]}, "structure_relaxed_in_r2scan": {"lattice_angstrom": [[-4.174, 5.904, 0.0], [-8.349, -5.904, 0.0], [5.084, 3.297, 41.611]], "species": ["Ga", "Ga", "Ga", "Ga", "Ga", "Ga", "Ga", "Ga", "Ga", "Ga", "Ga", "Ga", "Ga", "Ga", "P", "In", "P", "P", "Ga", "Ga", "P", "P", "P", "In", "In", "In", "P", "In", "In", "P", "P", "In", "P", "In", "In", "In", "P", "P", "P", "In", "In", "In", "P", "P", "P", "In", "In", "In", "P", "P", "P", "In", "In", "In", "P", "P", "P", "In", "In", "In", "P", "P", "P", "In", "In", "In", "P", "P", "P", "In", "In", "P", "P", "In", "P", "In", "P", "In", "P", "In", "P", "In", "P", "In", "P", "In", "P", "P", "P", "Ga", "P", "In", "In", "P", "Ga", "Ga", "Ga", "Ga", "Ga", "Ga", "Ga", "Ga", "Ga", "Ga", "Ga", "Ga", "Ga", "Ga", "Ga", "Ga", "Ga", "Ga", "Ga", "Ga", "Ga", "Ga", "Ga", "Ga", "Ga", "Ga", "Ga", "Ga", "Ga", "Ga", "Ga", "Ga", "Ga", "Ga", "Ga", "Ga", "Ga", "Ga", "Ga"], "cartesian_positions_angstrom": [[-9.88, 0.927, -17.953], [-3.591, 2.087, -17.074], [-5.327, 1.216, -15.062], [-6.34, -3.77, -15.564], [-8.935, -3.978, -15.2], [-7.858, 2.465, -14.996], [-2.796, 0.743, -14.77], [-11.515, -0.428, -15.101], [-5.852, -1.552, -14.109], [-8.965, 0.146, -14.518], [-3.465, -1.302, -13.398], [-5.779, 2.866, -13.173], [-7.618, -2.924, -12.997], [-1.897, 2.607, -12.994], [-3.756, 4.196, -13.127], [-8.351, 0.017, -11.829], [-6.514, -4.463, -11.493], [-6.052, 1.342, -11.393], [-4.083, -0.045, -11.272], [-4.09, 5.761, -11.259], [-2.002, 1.147, -11.18], [-8.374, -1.359, -9.541], [-4.183, -1.526, -9.434], [-6.347, -2.939, -9.438], [-6.234, 2.913, -9.374], [-10.356, -2.97, -9.334], [-4.129, 4.381, -9.36], [-8.365, 0.0, -7.345], [-4.171, -0.031, -7.328], [-6.269, -4.395, -7.324], [-6.258, 1.455, -7.287], [-12.501, -0.004, -7.296], [-2.075, 1.453, -7.268], [-2.087, 2.952, -5.218], [-6.262, -2.952, -5.218], [-6.262, 2.952, -5.218], [-4.174, -1.476, -5.218], [-4.174, 4.428, -5.218], [-8.349, -1.476, -5.218], [-8.349, 0.0, -3.131], [-4.174, 0.0, -3.131], [0.0, 0.0, -3.131], [-2.087, 1.476, -3.131], [-10.436, 1.476, -3.131], [-6.262, 1.476, -3.131], [-6.262, 2.952, -1.044], [-2.087, 2.952, -1.044], [-6.262, -2.952, -1.044], [-8.349, -1.476, -1.044], [-4.174, -1.476, -1.044], [-4.174, 4.428, -1.044], [0.0, 0.0, 1.044], [-8.349, 0.0, 1.044], [-4.174, 0.0, 1.044], [-6.262, 1.476, 1.044], [-2.087, 1.476, 1.044], [-10.436, 1.476, 1.044], [-6.262, -2.952, 3.131], [-6.262, 2.952, 3.131], [-2.087, 2.952, 3.131], [-4.174, 4.428, 3.131], [-8.349, -1.476, 3.131], [-4.174, -1.476, 3.131], [-4.174, 0.0, 5.218], [0.0, 0.0, 5.218], [-8.349, 0.0, 5.218], [-10.436, 1.476, 5.218], [-6.262, 1.476, 5.218], [-2.087, 1.476, 5.218], [-6.267, 2.966, 7.282], [-6.262, -2.951, 7.307], [-8.355, -1.482, 7.3], [-4.181, -1.468, 7.306], [-2.097, 2.944, 7.321], [-4.177, 4.439, 7.32], [-8.355, -0.007, 9.388], [-10.432, 1.483, 9.397], [-4.202, 0.003, 9.402], [-6.275, 1.489, 9.35], [-4.17, 5.92, 9.411], [-2.109, 1.475, 9.422], [-6.255, 3.042, 11.37], [-8.372, -1.506, 11.458], [-6.29, -2.976, 11.51], [-4.207, -1.484, 11.482], [-2.104, 2.907, 11.551], [-4.157, 4.495, 11.541], [-6.254, 1.481, 13.335], [-10.563, 1.307, 13.523], [-4.201, 5.852, 13.506], [-2.001, 1.369, 13.645], [-8.322, -0.054, 13.56], [-4.213, -0.072, 13.632], [-4.129, 4.245, 15.303], [-2.075, 2.911, 15.515], [-5.874, 2.627, 15.317], [-6.304, -3.612, 15.658], [-8.328, -1.453, 15.837], [-5.382, -1.134, 15.842], [-8.022, 2.776, 16.511], [-9.156, 0.603, 17.387], [-8.191, -4.036, 17.314], [-2.408, 1.283, 17.466], [-4.972, 1.134, 17.154], [-4.728, 5.187, 17.395], [-6.937, -0.671, 17.996], [-3.275, -1.082, 17.85], [-11.064, 0.033, 18.968], [-5.242, 3.307, 19.047], [-7.553, -2.655, 19.464], [-9.97, -4.032, 19.756], [-7.812, 2.213, 19.101], [-7.946, 4.851, 20.367], [-9.788, -1.528, 20.52], [-3.672, 2.986, 21.134], [-9.606, 2.829, 20.891], [-5.558, 0.766, 19.772], [-4.04, 0.819, 22.354], [-9.919, 0.595, 22.11], [-2.29, 4.242, 23.145], [-4.862, -1.53, 22.889], [-7.357, 1.067, 21.648], [-3.978, 6.948, 21.429], [-5.604, 4.953, 21.266], [-7.461, -1.514, 21.926], [-6.269, 2.161, 23.663], [-8.429, -3.3, 23.432], [-1.861, 0.649, 23.747], [-9.359, 0.279, 24.627], [-8.483, 2.949, 24.848], [-1.926, 2.844, 25.368], [-4.244, 1.462, 25.186], [-10.989, 2.117, 25.261]]}}, {"contact_face": "(021)", "contact_strains_percent": [-0.1, -6.6], "area_angstrom2": 98.6, "formula": "Ga68In48P48", "electron_barrier_eV": 0.5, "hole_barrier_eV": 0.84, "interface_energy_J_per_m2": 0.51, "k_mesh": [4, 2, 1], "largest_force_eV_per_angstrom": 0.106, "relaxation_settled": true, "thickest_mixed_layer_angstrom": 0.0, "contact_atoms": 68, "contact_atoms_over_3.6_angstrom_from_the_semiconductors": 52, "structure_from_the_learned_potential": {"lattice_angstrom": [[8.349, 0.0, 0.0], [0.0, 11.807, 0.0], [-3.107, -4.861, 38.662]], "species": ["Ga", "Ga", "Ga", "Ga", "Ga", "Ga", "Ga", "Ga", "Ga", "Ga", "Ga", "Ga", "Ga", "Ga", "Ga", "Ga", "Ga", "Ga", "Ga", "Ga", "In", "In", "In", "In", "P", "P", "P", "P", "P", "P", "In", "In", "P", "P", "In", "In", "P", "P", "P", "P", "In", "In", "In", "In", "In", "In", "In", "In", "P", "P", "P", "P", "In", "In", "In", "In", "P", "P", "P", "P", "In", "In", "In", "In", "P", "P", "P", "P", "In", "In", "In", "In", "P", "P", "P", "P", "In", "In", "In", "In", "P", "P", "P", "P", "In", "In", "In", "In", "P", "P", "P", "P", "P", "In", "In", "In", "P", "P", "P", "In", "In", "In", "In", "In", "P", "P", "P", "P", "P", "P", "P", "P", "In", "In", "In", "In", "Ga", "Ga", "Ga", "Ga", "Ga", "Ga", "Ga", "Ga", "Ga", "Ga", "Ga", "Ga", "Ga", "Ga", "Ga", "Ga", "Ga", "Ga", "Ga", "Ga", "Ga", "Ga", "Ga", "Ga", "Ga", "Ga", "Ga", "Ga", "Ga", "Ga", "Ga", "Ga", "Ga", "Ga", "Ga", "Ga", "Ga", "Ga", "Ga", "Ga", "Ga", "Ga", "Ga", "Ga", "Ga", "Ga", "Ga", "Ga"], "cartesian_positions_angstrom": [[0.841, 10.984, -15.904], [5.015, 10.984, -15.904], [7.492, 5.005, -15.936], [3.318, 5.005, -15.936], [0.351, 2.493, -15.602], [4.526, 2.493, -15.602], [8.141, 8.229, -15.164], [3.967, 8.229, -15.164], [1.346, 6.185, -14.93], [5.521, 6.184, -14.93], [2.922, 0.521, -15.049], [7.097, 0.521, -15.049], [8.231, 10.265, -13.586], [4.057, 10.265, -13.586], [0.09, 4.17, -13.636], [4.264, 4.17, -13.636], [1.951, 8.596, -13.587], [6.126, 8.596, -13.587], [6.383, 2.6, -13.524], [2.209, 2.6, -13.524], [4.218, 5.861, -11.569], [0.044, 5.861, -11.569], [4.153, 11.791, -11.446], [8.328, 11.791, -11.446], [2.125, 7.391, -11.543], [6.3, 7.391, -11.543], [2.067, 1.473, -11.442], [6.242, 1.473, -11.442], [4.172, 4.462, -9.404], [8.346, 4.462, -9.404], [6.279, 8.844, -9.413], [2.105, 8.844, -9.413], [4.192, 10.313, -9.363], [0.018, 10.313, -9.363], [2.081, 2.99, -9.392], [6.256, 2.989, -9.392], [2.089, 7.378, -7.312], [6.269, 1.486, -7.315], [6.264, 7.378, -7.312], [2.094, 1.486, -7.315], [4.181, 11.816, -7.295], [4.175, 5.91, -7.301], [8.355, 11.816, -7.296], [8.35, 5.91, -7.301], [2.087, 2.952, -5.218], [2.087, 8.855, -5.218], [6.262, 2.952, -5.218], [6.262, 8.855, -5.218], [0.0, 10.331, -5.218], [0.0, 4.428, -5.218], [4.174, 10.331, -5.218], [4.174, 4.428, -5.218], [4.174, 5.904, -3.131], [4.174, 0.0, -3.131], [0.0, 5.904, -3.131], [0.0, 0.0, -3.131], [2.087, 1.476, -3.131], [2.087, 7.38, -3.131], [6.262, 1.476, -3.131], [6.262, 7.38, -3.131], [6.262, 8.855, -1.044], [6.262, 2.952, -1.044], [2.087, 8.855, -1.044], [2.087, 2.952, -1.044], [4.174, 4.428, -1.044], [4.174, 10.331, -1.044], [0.0, 4.428, -1.044], [0.0, 10.331, -1.044], [0.0, 0.0, 1.044], [0.0, 5.904, 1.044], [4.174, 0.0, 1.044], [4.174, 5.904, 1.044], [6.262, 7.38, 1.044], [6.262, 1.476, 1.044], [2.087, 7.38, 1.044], [2.087, 1.476, 1.044], [2.087, 2.952, 3.131], [2.087, 8.855, 3.131], [6.262, 2.952, 3.131], [6.262, 8.855, 3.131], [0.0, 10.331, 3.131], [0.0, 4.428, 3.131], [4.174, 10.331, 3.131], [4.174, 4.428, 3.131], [4.174, 5.904, 5.218], [4.174, 0.0, 5.218], [0.0, 5.904, 5.218], [0.0, 0.0, 5.218], [2.087, 1.476, 5.218], [2.087, 7.38, 5.218], [6.262, 1.476, 5.218], [6.262, 7.38, 5.218], [4.129, 10.326, 7.302], [2.042, 8.856, 7.305], [6.296, 2.952, 7.305], [6.216, 8.856, 7.305], [8.304, 10.326, 7.303], [0.036, 4.421, 7.303], [4.211, 4.42, 7.303], [2.121, 2.952, 7.306], [4.118, 5.914, 9.372], [4.209, 0.012, 9.373], [8.293, 5.914, 9.373], [0.035, 0.013, 9.374], [2.063, 7.372, 9.387], [6.238, 7.371, 9.388], [6.267, 1.472, 9.392], [2.093, 1.472, 9.392], [3.726, 4.395, 11.392], [0.432, 10.288, 11.382], [4.606, 10.287, 11.382], [7.9, 4.396, 11.392], [5.812, 2.89, 11.487], [1.637, 2.89, 11.487], [2.518, 8.783, 11.486], [6.693, 8.783, 11.486], [7.561, 5.074, 13.609], [4.941, 10.973, 13.594], [0.766, 10.973, 13.594], [3.387, 5.074, 13.609], [0.992, 1.744, 13.833], [5.166, 1.744, 13.833], [3.15, 7.647, 13.845], [7.324, 7.647, 13.845], [2.945, 0.25, 14.635], [7.119, 0.25, 14.635], [1.206, 6.149, 14.672], [5.38, 6.149, 14.672], [3.155, 3.02, 14.988], [7.329, 3.02, 14.988], [1.001, 8.917, 14.976], [5.175, 8.917, 14.976], [1.085, 2.462, 16.515], [5.259, 2.462, 16.515], [7.261, 8.356, 16.539], [3.087, 8.356, 16.539], [7.29, 11.144, 16.945], [3.116, 11.144, 16.945], [0.981, 5.219, 16.982], [5.156, 5.219, 16.982], [3.123, 3.705, 17.656], [7.297, 3.705, 17.656], [5.205, 9.648, 17.611], [1.031, 9.648, 17.611], [5.181, 0.546, 18.081], [1.006, 0.546, 18.081], [7.223, 6.425, 18.111], [3.048, 6.425, 18.111], [7.306, 11.892, 19.625], [3.131, 11.892, 19.625], [0.999, 6.064, 19.72], [5.174, 6.064, 19.72], [1.111, 8.864, 19.985], [5.285, 8.864, 19.985], [3.268, 2.915, 20.013], [7.443, 2.915, 20.013], [5.343, 1.387, 20.74], [1.169, 1.387, 20.74], [7.342, 7.348, 20.826], [3.167, 7.348, 20.826], [7.438, 9.987, 21.282], [3.264, 9.987, 21.282], [1.208, 4.01, 21.119], [5.382, 4.01, 21.119]]}, "structure_relaxed_in_r2scan": {"lattice_angstrom": [[8.349, 0.0, 0.0], [0.0, 11.807, 0.0], [-2.997, -4.953, 38.687]], "species": ["Ga", "Ga", "Ga", "Ga", "Ga", "Ga", "Ga", "Ga", "Ga", "Ga", "Ga", "Ga", "Ga", "Ga", "Ga", "Ga", "Ga", "Ga", "Ga", "Ga", "In", "In", "In", "In", "P", "P", "P", "P", "P", "P", "In", "In", "P", "P", "In", "In", "P", "P", "P", "P", "In", "In", "In", "In", "In", "In", "In", "In", "P", "P", "P", "P", "In", "In", "In", "In", "P", "P", "P", "P", "In", "In", "In", "In", "P", "P", "P", "P", "In", "In", "In", "In", "P", "P", "P", "P", "In", "In", "In", "In", "P", "P", "P", "P", "In", "In", "In", "In", "P", "P", "P", "P", "P", "In", "In", "In", "P", "P", "P", "In", "In", "In", "In", "In", "P", "P", "P", "P", "P", "P", "P", "P", "In", "In", "In", "In", "Ga", "Ga", "Ga", "Ga", "Ga", "Ga", "Ga", "Ga", "Ga", "Ga", "Ga", "Ga", "Ga", "Ga", "Ga", "Ga", "Ga", "Ga", "Ga", "Ga", "Ga", "Ga", "Ga", "Ga", "Ga", "Ga", "Ga", "Ga", "Ga", "Ga", "Ga", "Ga", "Ga", "Ga", "Ga", "Ga", "Ga", "Ga", "Ga", "Ga", "Ga", "Ga", "Ga", "Ga", "Ga", "Ga", "Ga", "Ga"], "cartesian_positions_angstrom": [[0.809, 11.158, -15.936], [4.984, 11.158, -15.936], [7.515, 5.0, -15.913], [3.34, 5.0, -15.913], [0.47, 2.385, -15.507], [4.644, 2.385, -15.507], [8.031, 8.129, -15.147], [3.856, 8.129, -15.147], [1.372, 6.238, -14.977], [5.546, 6.238, -14.977], [2.867, 0.573, -15.006], [7.041, 0.573, -15.006], [8.229, 10.282, -13.669], [4.054, 10.282, -13.669], [0.126, 4.154, -13.634], [4.301, 4.154, -13.634], [1.901, 8.629, -13.586], [6.075, 8.629, -13.586], [6.416, 2.655, -13.45], [2.242, 2.655, -13.45], [4.208, 5.857, -11.562], [0.033, 5.857, -11.562], [4.166, 11.762, -11.467], [8.34, 11.762, -11.467], [2.114, 7.38, -11.562], [6.289, 7.38, -11.562], [2.081, 1.444, -11.439], [6.255, 1.444, -11.439], [4.174, 4.452, -9.41], [8.349, 4.452, -9.41], [6.279, 8.83, -9.422], [2.105, 8.83, -9.422], [4.191, 10.299, -9.378], [0.017, 10.299, -9.378], [2.086, 2.976, -9.391], [6.26, 2.976, -9.391], [2.089, 7.377, -7.313], [6.269, 1.478, -7.312], [6.264, 7.377, -7.313], [2.094, 1.478, -7.312], [4.183, 11.806, -7.306], [4.176, 5.908, -7.305], [8.357, 11.806, -7.306], [8.35, 5.908, -7.305], [2.087, 2.952, -5.218], [2.087, 8.855, -5.218], [6.262, 2.952, -5.218], [6.262, 8.855, -5.218], [0.0, 10.331, -5.218], [0.0, 4.428, -5.218], [4.174, 10.331, -5.218], [4.174, 4.428, -5.218], [4.174, 5.904, -3.131], [4.174, 0.0, -3.131], [0.0, 5.904, -3.131], [0.0, 0.0, -3.131], [2.087, 1.476, -3.131], [2.087, 7.38, -3.131], [6.262, 1.476, -3.131], [6.262, 7.38, -3.131], [6.262, 8.855, -1.044], [6.262, 2.952, -1.044], [2.087, 8.855, -1.044], [2.087, 2.952, -1.044], [4.174, 4.428, -1.044], [4.174, 10.331, -1.044], [0.0, 4.428, -1.044], [0.0, 10.331, -1.044], [0.0, 0.0, 1.044], [0.0, 5.904, 1.044], [4.174, 0.0, 1.044], [4.174, 5.904, 1.044], [6.262, 7.38, 1.044], [6.262, 1.476, 1.044], [2.087, 7.38, 1.044], [2.087, 1.476, 1.044], [2.087, 2.952, 3.131], [2.087, 8.855, 3.131], [6.262, 2.952, 3.131], [6.262, 8.855, 3.131], [0.0, 10.331, 3.131], [0.0, 4.428, 3.131], [4.174, 10.331, 3.131], [4.174, 4.428, 3.131], [4.174, 5.904, 5.218], [4.174, 0.0, 5.218], [0.0, 5.904, 5.218], [0.0, 0.0, 5.218], [2.087, 1.476, 5.218], [2.087, 7.38, 5.218], [6.262, 1.476, 5.218], [6.262, 7.38, 5.218], [4.127, 10.327, 7.298], [2.039, 8.859, 7.304], [6.303, 2.953, 7.306], [6.214, 8.859, 7.304], [8.302, 10.327, 7.298], [0.042, 4.419, 7.298], [4.216, 4.419, 7.298], [2.129, 2.953, 7.306], [4.122, 5.912, 9.365], [4.22, 0.016, 9.364], [8.297, 5.912, 9.365], [0.045, 0.016, 9.364], [2.067, 7.369, 9.376], [6.242, 7.369, 9.376], [6.276, 1.478, 9.388], [2.102, 1.477, 9.388], [3.711, 4.41, 11.395], [0.462, 10.292, 11.367], [4.636, 10.291, 11.367], [7.886, 4.41, 11.395], [5.794, 2.892, 11.477], [1.619, 2.892, 11.477], [2.553, 8.78, 11.463], [6.728, 8.78, 11.463], [7.519, 5.056, 13.616], [4.996, 10.961, 13.573], [0.822, 10.961, 13.573], [3.344, 5.056, 13.616], [1.004, 1.718, 13.807], [5.178, 1.718, 13.807], [3.142, 7.618, 13.816], [7.316, 7.618, 13.816], [2.984, 0.251, 14.637], [7.159, 0.251, 14.637], [1.18, 6.17, 14.717], [5.354, 6.17, 14.717], [3.153, 3.002, 15.0], [7.328, 3.002, 15.0], [0.996, 8.914, 14.968], [5.17, 8.914, 14.968], [1.083, 2.481, 16.554], [5.257, 2.481, 16.554], [7.262, 8.368, 16.573], [3.087, 8.368, 16.573], [7.26, 11.197, 16.951], [3.086, 11.197, 16.951], [0.986, 5.262, 17.037], [5.161, 5.262, 17.037], [3.145, 3.665, 17.69], [7.319, 3.665, 17.69], [5.183, 9.604, 17.612], [1.008, 9.604, 17.612], [5.168, 0.522, 18.07], [0.994, 0.522, 18.07], [7.246, 6.406, 18.123], [3.071, 6.406, 18.123], [7.277, 11.87, 19.626], [3.102, 11.87, 19.626], [1.049, 6.046, 19.811], [5.223, 6.046, 19.811], [1.119, 9.004, 20.028], [5.294, 9.004, 20.028], [3.231, 2.941, 20.069], [7.406, 2.941, 20.069], [5.308, 1.376, 20.763], [1.133, 1.376, 20.763], [7.379, 7.375, 20.754], [3.204, 7.375, 20.754], [7.411, 10.002, 21.294], [3.236, 10.002, 21.294], [1.148, 3.988, 21.209], [5.322, 3.988, 21.209]]}}, {"contact_face": "(201)", "contact_strains_percent": [1.3, -4.8], "area_angstrom2": 73.9, "formula": "Ga46In35P36", "electron_barrier_eV": 0.43, "hole_barrier_eV": 0.91, "interface_energy_J_per_m2": 0.59, "k_mesh": [4, 4, 1], "largest_force_eV_per_angstrom": 0.082, "relaxation_settled": true, "thickest_mixed_layer_angstrom": 0.2, "contact_atoms": 46, "contact_atoms_over_3.6_angstrom_from_the_semiconductors": 31, "structure_from_the_learned_potential": {"lattice_angstrom": [[4.174, 5.904, 0.0], [-8.349, 5.904, 0.0], [0.903, 1.915, 36.941]], "species": ["Ga", "Ga", "Ga", "Ga", "Ga", "Ga", "Ga", "Ga", "Ga", "Ga", "Ga", "Ga", "Ga", "In", "In", "P", "P", "In", "P", "P", "In", "In", "P", "P", "In", "P", "In", "P", "In", "P", "In", "In", "In", "In", "P", "P", "P", "In", "In", "In", "P", "P", "P", "In", "In", "In", "P", "P", "P", "In", "In", "In", "P", "P", "P", "In", "In", "In", "P", "P", "P", "In", "In", "In", "P", "P", "P", "P", "In", "P", "In", "P", "In", "In", "In", "P", "P", "In", "P", "P", "Ga", "P", "P", "In", "In", "Ga", "Ga", "Ga", "Ga", "Ga", "Ga", "Ga", "Ga", "Ga", "Ga", "Ga", "Ga", "Ga", "Ga", "Ga", "Ga", "Ga", "Ga", "Ga", "Ga", "Ga", "Ga", "Ga", "Ga", "Ga", "Ga", "Ga", "Ga", "Ga", "Ga", "Ga", "Ga"], "cartesian_positions_angstrom": [[0.462, 8.386, -15.299], [-5.294, 8.437, -15.652], [2.183, 6.481, -15.347], [-4.156, 6.088, -15.538], [-7.374, 6.554, -15.341], [-1.434, 6.471, -14.941], [-3.206, 9.989, -14.519], [2.767, 4.58, -13.778], [-3.404, 4.487, -13.698], [-0.088, 4.56, -13.69], [-1.647, 2.538, -13.474], [-1.46, 8.681, -13.443], [1.311, 2.389, -13.524], [-4.103, 5.94, -11.596], [-4.281, 11.535, -11.556], [-6.363, 7.214, -11.528], [2.152, 7.388, -11.412], [0.035, 5.944, -11.457], [-2.003, 7.502, -11.466], [-4.144, 4.531, -9.42], [-2.077, 3.029, -9.382], [-6.303, 8.76, -9.432], [-4.213, 10.24, -9.366], [0.041, 4.441, -9.383], [-2.036, 8.93, -9.363], [-2.082, 1.503, -7.32], [4.145, 5.886, -7.318], [-2.058, 7.396, -7.311], [-4.16, 5.933, -7.29], [-6.283, 7.349, -7.303], [0.023, 5.914, -7.293], [-2.087, 8.855, -5.218], [-6.262, 8.855, -5.218], [-2.087, 2.952, -5.218], [-4.174, 4.428, -5.218], [-4.174, 10.331, -5.218], [0.0, 4.428, -5.218], [-4.174, 5.904, -3.131], [-4.174, 11.807, -3.131], [0.0, 5.904, -3.131], [-2.087, 7.38, -3.131], [-6.262, 7.38, -3.131], [2.087, 7.38, -3.131], [-2.087, 8.855, -1.044], [-6.262, 8.855, -1.044], [-2.087, 2.952, -1.044], [-4.174, 4.428, -1.044], [-4.174, 10.331, -1.044], [0.0, 4.428, -1.044], [-4.174, 5.904, 1.044], [-8.349, 5.904, 1.044], [0.0, 5.904, 1.044], [-2.087, 7.38, 1.044], [-6.262, 7.38, 1.044], [2.087, 7.38, 1.044], [-2.087, 8.855, 3.131], [-6.262, 8.855, 3.131], [-2.087, 2.952, 3.131], [-4.174, 4.428, 3.131], [-4.174, 10.331, 3.131], [0.0, 4.428, 3.131], [-4.174, 5.904, 5.218], [-8.349, 5.904, 5.218], [0.0, 5.904, 5.218], [-2.087, 7.38, 5.218], [-6.262, 7.38, 5.218], [2.087, 7.38, 5.218], [-4.186, 4.428, 7.306], [-2.096, 8.859, 7.3], [0.0, 4.429, 7.318], [-2.097, 2.96, 7.303], [-4.188, 10.327, 7.294], [-6.273, 8.848, 7.315], [-4.173, 5.893, 9.407], [-0.016, 5.904, 9.422], [-2.1, 7.374, 9.38], [-6.271, 7.352, 9.414], [4.146, 5.921, 9.358], [-2.109, 1.514, 9.421], [-0.146, 4.318, 11.447], [-2.119, 2.928, 11.316], [-4.066, 4.299, 11.418], [-4.197, 10.241, 11.358], [-2.065, 8.767, 11.545], [-6.34, 8.77, 11.556], [-0.214, 5.421, 13.574], [-4.319, 11.687, 13.182], [-4.15, 5.099, 13.671], [-2.013, 1.722, 13.463], [-2.078, 7.031, 13.62], [-6.206, 6.662, 13.574], [-1.976, 9.348, 14.833], [2.023, 5.502, 14.82], [-0.475, 3.233, 15.006], [-5.83, 9.037, 14.39], [-3.233, 3.255, 15.29], [-4.086, 7.318, 15.194], [-7.823, 5.182, 15.798], [-1.516, 5.19, 16.378], [-0.852, 7.606, 16.544], [-7.174, 7.58, 16.187], [-3.904, 5.474, 17.182], [2.371, 5.642, 17.265], [-5.865, 3.982, 17.515], [0.464, 3.962, 17.519], [-4.958, 7.842, 17.634], [-2.808, 1.974, 17.876], [-1.864, 3.864, 19.148], [-4.135, 10.062, 18.339], [-0.966, 7.88, 19.325], [-7.301, 7.74, 18.935], [-2.829, 6.183, 19.491], [-0.908, 0.446, 19.645], [-6.155, 4.247, 20.131], [0.503, 4.19, 20.144], [0.923, 6.63, 20.623], [-5.264, 6.635, 20.053]]}, "structure_relaxed_in_r2scan": {"lattice_angstrom": [[4.174, 5.904, 0.0], [-8.349, 5.904, 0.0], [0.915, 1.874, 36.9]], "species": ["Ga", "Ga", "Ga", "Ga", "Ga", "Ga", "Ga", "Ga", "Ga", "Ga", "Ga", "Ga", "Ga", "In", "In", "P", "P", "In", "P", "P", "In", "In", "P", "P", "In", "P", "In", "P", "In", "P", "In", "In", "In", "In", "P", "P", "P", "In", "In", "In", "P", "P", "P", "In", "In", "In", "P", "P", "P", "In", "In", "In", "P", "P", "P", "In", "In", "In", "P", "P", "P", "In", "In", "In", "P", "P", "P", "P", "In", "P", "In", "P", "In", "In", "In", "P", "P", "In", "P", "P", "Ga", "P", "P", "In", "In", "Ga", "Ga", "Ga", "Ga", "Ga", "Ga", "Ga", "Ga", "Ga", "Ga", "Ga", "Ga", "Ga", "Ga", "Ga", "Ga", "Ga", "Ga", "Ga", "Ga", "Ga", "Ga", "Ga", "Ga", "Ga", "Ga", "Ga", "Ga", "Ga", "Ga", "Ga", "Ga"], "cartesian_positions_angstrom": [[0.504, 8.357, -15.338], [-5.286, 8.444, -15.678], [2.273, 6.472, -15.282], [-4.123, 6.127, -15.476], [-7.304, 6.574, -15.342], [-1.374, 6.549, -15.033], [-3.239, 10.015, -14.529], [2.732, 4.538, -13.746], [-3.482, 4.441, -13.697], [-0.098, 4.602, -13.741], [-1.658, 2.615, -13.45], [-1.49, 8.71, -13.425], [1.309, 2.412, -13.501], [-4.105, 5.927, -11.572], [-4.3, 11.516, -11.539], [-6.388, 7.184, -11.537], [2.14, 7.378, -11.432], [0.015, 5.94, -11.475], [-2.018, 7.496, -11.469], [-4.144, 4.514, -9.41], [-2.07, 3.012, -9.391], [-6.314, 8.738, -9.443], [-4.226, 10.222, -9.352], [0.039, 4.438, -9.401], [-2.04, 8.919, -9.357], [-2.084, 1.499, -7.32], [4.143, 5.881, -7.319], [-2.06, 7.39, -7.308], [-4.162, 5.931, -7.29], [-6.287, 7.348, -7.302], [0.023, 5.904, -7.304], [-2.087, 8.855, -5.218], [-6.262, 8.855, -5.218], [-2.087, 2.952, -5.218], [-4.174, 4.428, -5.218], [-4.174, 10.331, -5.218], [0.0, 4.428, -5.218], [-4.174, 5.904, -3.131], [-4.174, 11.807, -3.131], [0.0, 5.904, -3.131], [-2.087, 7.38, -3.131], [-6.262, 7.38, -3.131], [2.087, 7.38, -3.131], [-2.087, 8.855, -1.044], [-6.262, 8.855, -1.044], [-2.087, 2.952, -1.044], [-4.174, 4.428, -1.044], [-4.174, 10.331, -1.044], [0.0, 4.428, -1.044], [-4.174, 5.904, 1.044], [-8.349, 5.904, 1.044], [0.0, 5.904, 1.044], [-2.087, 7.38, 1.044], [-6.262, 7.38, 1.044], [2.087, 7.38, 1.044], [-2.087, 8.855, 3.131], [-6.262, 8.855, 3.131], [-2.087, 2.952, 3.131], [-4.174, 4.428, 3.131], [-4.174, 10.331, 3.131], [0.0, 4.428, 3.131], [-4.174, 5.904, 5.218], [-8.349, 5.904, 5.218], [0.0, 5.904, 5.218], [-2.087, 7.38, 5.218], [-6.262, 7.38, 5.218], [2.087, 7.38, 5.218], [-4.19, 4.432, 7.31], [-2.101, 8.862, 7.297], [-0.004, 4.43, 7.316], [-2.102, 2.956, 7.31], [-4.198, 10.33, 7.289], [-6.276, 8.844, 7.32], [-4.186, 5.89, 9.415], [-0.024, 5.902, 9.416], [-2.11, 7.365, 9.356], [-6.285, 7.354, 9.414], [4.133, 5.921, 9.355], [-2.124, 1.522, 9.437], [-0.174, 4.322, 11.44], [-2.145, 2.936, 11.346], [-4.109, 4.314, 11.44], [-4.234, 10.237, 11.351], [-2.089, 8.759, 11.508], [-6.379, 8.778, 11.539], [-0.248, 5.442, 13.567], [-4.316, 11.664, 13.169], [-4.184, 5.114, 13.698], [-2.006, 1.767, 13.518], [-2.11, 7.076, 13.6], [-6.258, 6.678, 13.615], [-2.038, 9.36, 14.959], [2.039, 5.531, 14.79], [-0.448, 3.243, 15.048], [-5.893, 9.077, 14.335], [-3.224, 3.3, 15.32], [-4.083, 7.418, 15.233], [-7.853, 5.224, 15.851], [-1.471, 5.22, 16.401], [-0.799, 7.612, 16.51], [-7.139, 7.568, 16.176], [-3.908, 5.378, 17.165], [2.417, 5.607, 17.232], [-5.906, 3.987, 17.586], [0.567, 3.948, 17.5], [-4.863, 7.798, 17.703], [-2.755, 1.91, 17.909], [-1.817, 3.904, 18.991], [-4.145, 10.063, 18.426], [-0.946, 7.828, 19.232], [-7.252, 7.682, 18.865], [-2.792, 6.18, 19.541], [-0.878, 0.5, 19.605], [-6.061, 4.205, 20.197], [0.52, 4.132, 20.108], [0.93, 6.551, 20.55], [-5.227, 6.608, 20.049]]}}, {"contact_face": "(111)", "contact_strains_percent": [-0.2, -5.7], "area_angstrom2": 98.6, "formula": "Ga61In48P50", "electron_barrier_eV": 0.48, "hole_barrier_eV": 0.86, "interface_energy_J_per_m2": 0.52, "k_mesh": [4, 2, 1], "largest_force_eV_per_angstrom": 0.062, "relaxation_settled": true, "thickest_mixed_layer_angstrom": 1.8, "contact_atoms": 61, "contact_atoms_over_3.6_angstrom_from_the_semiconductors": 41, "structure_from_the_learned_potential": {"lattice_angstrom": [[-8.349, 0.0, 0.0], [-4.174, -11.807, 0.0], [-1.81, -2.886, 37.816]], "species": ["Ga", "Ga", "Ga", "Ga", "Ga", "Ga", "Ga", "Ga", "Ga", "Ga", "Ga", "Ga", "Ga", "Ga", "Ga", "Ga", "Ga", "P", "In", "In", "In", "P", "P", "P", "P", "Ga", "P", "In", "P", "P", "In", "P", "In", "In", "In", "P", "P", "In", "P", "In", "P", "In", "In", "In", "In", "In", "P", "P", "P", "P", "In", "In", "In", "In", "P", "P", "P", "P", "In", "In", "In", "In", "P", "P", "P", "P", "In", "In", "In", "In", "P", "P", "P", "P", "In", "In", "In", "In", "P", "P", "P", "P", "In", "In", "In", "In", "P", "P", "P", "P", "In", "In", "In", "In", "P", "P", "P", "P", "P", "In", "P", "In", "P", "In", "P", "In", "In", "P", "In", "In", "P", "P", "In", "P", "P", "Ga", "Ga", "In", "Ga", "Ga", "Ga", "Ga", "Ga", "Ga", "Ga", "Ga", "Ga", "Ga", "Ga", "Ga", "Ga", "Ga", "Ga", "Ga", "Ga", "Ga", "Ga", "Ga", "Ga", "Ga", "Ga", "Ga", "Ga", "Ga", "Ga", "Ga", "Ga", "Ga", "Ga", "Ga", "Ga", "Ga", "Ga", "Ga", "Ga", "Ga", "Ga", "Ga", "Ga"], "cartesian_positions_angstrom": [[-10.535, -9.976, -17.966], [-3.394, -2.536, -16.634], [-8.047, -6.34, -15.515], [-0.676, -0.774, -15.935], [-11.033, -10.238, -15.341], [-10.448, -4.803, -15.662], [-4.01, -6.5, -15.26], [-8.16, -9.511, -15.077], [-5.119, -4.159, -15.513], [-6.265, -0.937, -15.243], [-8.389, -7.624, -13.424], [-8.345, -1.704, -13.595], [-4.026, -1.698, -13.816], [-6.122, -3.188, -13.376], [-10.581, -8.798, -13.201], [-2.062, -3.27, -13.521], [-6.15, -8.855, -13.254], [-4.225, -7.464, -13.135], [-8.352, -0.084, -11.507], [-8.336, -5.954, -11.423], [-8.334, -11.857, -11.67], [-6.15, -4.509, -11.417], [-10.455, -10.375, -11.463], [-6.236, -10.357, -11.448], [-2.168, -4.536, -11.49], [-4.162, -5.889, -11.347], [-8.359, -1.532, -9.393], [-6.227, -2.935, -9.379], [-4.161, -7.313, -9.422], [-4.168, -1.432, -9.458], [-2.124, -2.97, -9.44], [-8.34, -7.395, -9.317], [-10.444, -8.858, -9.392], [-6.236, -8.842, -9.382], [-8.348, -0.026, -7.321], [-6.252, -4.421, -7.301], [-10.452, -10.34, -7.304], [-4.174, 0.003, -7.327], [-6.244, -10.337, -7.303], [-8.355, -5.878, -7.275], [-2.095, -4.41, -7.316], [-4.168, -5.895, -7.294], [-6.262, -2.952, -5.218], [-2.087, -2.952, -5.218], [-6.262, -8.855, -5.218], [-10.436, -8.855, -5.218], [-8.349, -7.38, -5.218], [-4.174, -7.38, -5.218], [-4.174, -1.476, -5.218], [-8.349, -1.476, -5.218], [-4.174, 0.0, -3.131], [0.0, 0.0, -3.131], [-4.174, -5.904, -3.131], [-8.349, -5.904, -3.131], [-6.262, -4.428, -3.131], [-2.087, -4.428, -3.131], [-6.262, -10.331, -3.131], [-10.436, -10.331, -3.131], [-6.262, -8.855, -1.044], [-10.436, -8.855, -1.044], [-2.087, -2.952, -1.044], [-6.262, -2.952, -1.044], [-4.174, -1.476, -1.044], [-8.349, -1.476, -1.044], [-4.174, -7.38, -1.044], [-8.349, -7.38, -1.044], [-4.174, -5.904, 1.044], [-8.349, -5.904, 1.044], [0.0, 0.0, 1.044], [-4.174, 0.0, 1.044], [-6.262, -10.331, 1.044], [-10.436, -10.331, 1.044], [-2.087, -4.428, 1.044], [-6.262, -4.428, 1.044], [-2.087, -2.952, 3.131], [-6.262, -2.952, 3.131], [-10.436, -8.855, 3.131], [-6.262, -8.855, 3.131], [-4.174, -7.38, 3.131], [-8.349, -7.38, 3.131], [-8.349, -1.476, 3.131], [-4.174, -1.476, 3.131], [0.0, 0.0, 5.218], [-4.174, 0.0, 5.218], [-8.349, -5.904, 5.218], [-4.174, -5.904, 5.218], [-2.087, -4.428, 5.218], [-6.262, -4.428, 5.218], [-10.436, -10.331, 5.218], [-6.262, -10.331, 5.218], [-2.094, -2.927, 7.287], [-6.272, -2.935, 7.293], [-6.268, -8.872, 7.3], [-10.452, -8.88, 7.311], [-4.179, -7.393, 7.304], [-8.365, -7.41, 7.28], [-8.353, -1.453, 7.33], [-4.184, -1.46, 7.328], [-6.281, -4.474, 9.329], [-4.166, -5.889, 9.372], [-2.098, -4.398, 9.375], [-8.383, -5.907, 9.328], [-6.284, -10.335, 9.398], [-4.177, -11.79, 9.44], [-10.444, -10.308, 9.435], [-4.215, -0.003, 9.446], [-6.208, -8.78, 11.451], [-4.102, -7.317, 11.487], [-6.394, -3.17, 11.515], [-2.17, -2.964, 11.498], [-8.382, -1.543, 11.501], [-8.338, -7.351, 11.448], [-10.429, -8.89, 11.59], [-4.319, -1.557, 11.51], [-2.042, -4.67, 13.414], [-8.323, -5.78, 13.175], [-3.985, -6.086, 13.495], [-5.741, -10.625, 13.474], [-7.801, -0.748, 13.665], [-10.63, -10.368, 13.759], [-5.977, -4.666, 13.762], [-4.873, -0.649, 13.624], [-8.211, -10.522, 15.1], [-8.134, -2.209, 15.677], [-6.362, -8.761, 15.586], [-4.842, -2.672, 15.136], [-2.328, -3.352, 15.363], [-7.264, -6.462, 15.317], [-3.714, -7.326, 15.678], [-2.13, -0.818, 15.233], [-10.102, -9.041, 15.977], [-4.119, -10.042, 15.898], [-3.065, 0.103, 17.379], [-6.596, -4.209, 16.357], [-9.396, -6.683, 16.688], [-7.871, -0.344, 17.346], [-4.072, -3.624, 17.573], [-5.756, -7.073, 17.584], [-9.578, -10.43, 18.005], [-5.408, -1.247, 17.278], [-4.553, -10.277, 18.882], [-3.318, -1.618, 19.332], [-6.385, -4.863, 18.841], [-8.822, -7.54, 19.025], [-6.89, -9.333, 18.313], [-9.124, -4.151, 17.248], [-3.315, -6.053, 17.936], [-6.292, -11.371, 20.64], [-5.886, -2.359, 19.681], [-8.303, -5.494, 20.56], [-2.827, -8.586, 19.776], [-7.829, -9.239, 20.81], [-5.401, 0.438, 20.402], [-1.246, -3.26, 19.571], [-2.735, -5.871, 20.415], [-3.0, -1.241, 22.476], [-5.182, -2.954, 22.081], [-9.817, -6.658, 22.676], [-3.701, -10.608, 21.593]]}, "structure_relaxed_in_r2scan": {"lattice_angstrom": [[-8.349, 0.0, 0.0], [-4.174, -11.807, 0.0], [-1.649, -2.847, 37.917]], "species": ["Ga", "Ga", "Ga", "Ga", "Ga", "Ga", "Ga", "Ga", "Ga", "Ga", "Ga", "Ga", "Ga", "Ga", "Ga", "Ga", "Ga", "P", "In", "In", "In", "P", "P", "P", "P", "Ga", "P", "In", "P", "P", "In", "P", "In", "In", "In", "P", "P", "In", "P", "In", "P", "In", "In", "In", "In", "In", "P", "P", "P", "P", "In", "In", "In", "In", "P", "P", "P", "P", "In", "In", "In", "In", "P", "P", "P", "P", "In", "In", "In", "In", "P", "P", "P", "P", "In", "In", "In", "In", "P", "P", "P", "P", "In", "In", "In", "In", "P", "P", "P", "P", "In", "In", "In", "In", "P", "P", "P", "P", "P", "In", "P", "In", "P", "In", "P", "In", "In", "P", "In", "In", "P", "P", "In", "P", "P", "Ga", "Ga", "In", "Ga", "Ga", "Ga", "Ga", "Ga", "Ga", "Ga", "Ga", "Ga", "Ga", "Ga", "Ga", "Ga", "Ga", "Ga", "Ga", "Ga", "Ga", "Ga", "Ga", "Ga", "Ga", "Ga", "Ga", "Ga", "Ga", "Ga", "Ga", "Ga", "Ga", "Ga", "Ga", "Ga", "Ga", "Ga", "Ga", "Ga", "Ga", "Ga", "Ga", "Ga"], "cartesian_positions_angstrom": [[-10.545, -10.043, -18.143], [-3.361, -2.431, -16.824], [-8.164, -6.476, -15.595], [-1.024, -0.909, -15.988], [-11.073, -10.214, -15.439], [-10.498, -4.795, -15.717], [-4.07, -6.501, -15.338], [-8.163, -9.391, -15.097], [-5.025, -4.05, -15.52], [-6.377, -0.916, -15.36], [-8.339, -7.578, -13.375], [-8.351, -1.66, -13.668], [-4.05, -1.731, -13.751], [-6.159, -3.141, -13.352], [-10.547, -8.803, -13.249], [-2.084, -3.254, -13.505], [-6.13, -8.849, -13.231], [-4.194, -7.454, -13.188], [-8.35, -0.103, -11.515], [-8.294, -5.912, -11.376], [-8.341, -11.836, -11.624], [-6.111, -4.505, -11.422], [-10.464, -10.371, -11.487], [-6.222, -10.366, -11.445], [-2.143, -4.537, -11.495], [-4.14, -5.898, -11.373], [-8.336, -1.536, -9.394], [-6.206, -2.948, -9.374], [-4.152, -7.312, -9.446], [-4.154, -1.436, -9.439], [-2.108, -2.968, -9.432], [-8.332, -7.405, -9.321], [-10.439, -8.857, -9.406], [-6.222, -8.843, -9.385], [-8.341, -0.026, -7.322], [-6.246, -4.432, -7.295], [-10.441, -10.335, -7.313], [-4.162, 0.008, -7.322], [-6.236, -10.333, -7.304], [-8.347, -5.885, -7.281], [-2.087, -4.418, -7.315], [-4.16, -5.904, -7.305], [-6.262, -2.952, -5.218], [-2.087, -2.952, -5.218], [-6.262, -8.855, -5.218], [-10.436, -8.855, -5.218], [-8.349, -7.38, -5.218], [-4.174, -7.38, -5.218], [-4.174, -1.476, -5.218], [-8.349, -1.476, -5.218], [-4.174, 0.0, -3.131], [0.0, 0.0, -3.131], [-4.174, -5.904, -3.131], [-8.349, -5.904, -3.131], [-6.262, -4.428, -3.131], [-2.087, -4.428, -3.131], [-6.262, -10.331, -3.131], [-10.436, -10.331, -3.131], [-6.262, -8.855, -1.044], [-10.436, -8.855, -1.044], [-2.087, -2.952, -1.044], [-6.262, -2.952, -1.044], [-4.174, -1.476, -1.044], [-8.349, -1.476, -1.044], [-4.174, -7.38, -1.044], [-8.349, -7.38, -1.044], [-4.174, -5.904, 1.044], [-8.349, -5.904, 1.044], [0.0, 0.0, 1.044], [-4.174, 0.0, 1.044], [-6.262, -10.331, 1.044], [-10.436, -10.331, 1.044], [-2.087, -4.428, 1.044], [-6.262, -4.428, 1.044], [-2.087, -2.952, 3.131], [-6.262, -2.952, 3.131], [-10.436, -8.855, 3.131], [-6.262, -8.855, 3.131], [-4.174, -7.38, 3.131], [-8.349, -7.38, 3.131], [-8.349, -1.476, 3.131], [-4.174, -1.476, 3.131], [0.0, 0.0, 5.218], [-4.174, 0.0, 5.218], [-8.349, -5.904, 5.218], [-4.174, -5.904, 5.218], [-2.087, -4.428, 5.218], [-6.262, -4.428, 5.218], [-10.436, -10.331, 5.218], [-6.262, -10.331, 5.218], [-2.096, -2.931, 7.293], [-6.272, -2.935, 7.296], [-6.28, -8.877, 7.312], [-10.461, -8.882, 7.312], [-4.189, -7.402, 7.3], [-8.376, -7.414, 7.279], [-8.357, -1.459, 7.323], [-4.185, -1.46, 7.331], [-6.288, -4.505, 9.31], [-4.158, -5.905, 9.368], [-2.105, -4.403, 9.375], [-8.399, -5.93, 9.339], [-6.298, -10.34, 9.414], [-4.186, -11.799, 9.43], [-10.457, -10.32, 9.426], [-4.227, -0.014, 9.456], [-6.217, -8.772, 11.456], [-4.119, -7.322, 11.485], [-6.403, -3.207, 11.48], [-2.2, -2.978, 11.512], [-8.399, -1.577, 11.47], [-8.369, -7.373, 11.465], [-10.464, -8.912, 11.582], [-4.357, -1.565, 11.535], [-2.091, -4.668, 13.439], [-8.37, -5.761, 13.161], [-4.027, -6.088, 13.501], [-5.624, -10.6, 13.493], [-7.835, -0.829, 13.646], [-10.659, -10.407, 13.76], [-6.027, -4.655, 13.769], [-4.907, -0.668, 13.662], [-8.153, -10.486, 15.071], [-8.243, -2.296, 15.624], [-6.252, -8.758, 15.545], [-4.925, -2.604, 15.217], [-2.385, -3.383, 15.412], [-7.276, -6.491, 15.288], [-3.683, -7.296, 15.698], [-2.236, -0.838, 15.17], [-10.027, -8.983, 15.901], [-4.006, -10.011, 15.898], [-3.042, 0.139, 17.412], [-6.629, -4.249, 16.366], [-9.429, -6.625, 16.619], [-8.081, -0.398, 17.288], [-4.294, -3.472, 17.585], [-5.718, -7.041, 17.543], [-9.394, -10.15, 18.077], [-5.529, -1.024, 17.442], [-4.463, -10.248, 18.832], [-3.201, -1.584, 19.349], [-6.461, -4.899, 18.897], [-8.673, -7.452, 18.924], [-6.764, -9.311, 18.385], [-9.103, -4.113, 17.34], [-3.305, -5.784, 17.88], [-6.32, -11.284, 20.704], [-5.762, -2.45, 19.804], [-8.347, -5.531, 20.656], [-2.576, -8.749, 19.818], [-7.746, -9.005, 20.893], [-5.116, 0.345, 20.384], [-1.23, -3.252, 19.696], [-2.624, -6.08, 20.33], [-2.925, -1.273, 22.589], [-5.32, -2.892, 22.289], [-9.707, -6.723, 22.864], [-3.669, -10.62, 21.462]]}}], "notes_on_the_results": {"notes": ["in cell 1 the two interfaces together are rich in the semiconductor's anions, as the search could choose among a face's endings and add atoms; a real contact with fewer to draw on could have another barrier", "in 2 of its 4 cells the two crystals have mixed, so the interface isn't abrupt: the barrier there is that of the mixed layer found, and not of the contact's own crystal and face, and the interface energy includes the heat of that reaction, as far as this thin cell and short search let it go", "the search could add or remove atoms at the chemical potentials given, as if from a reservoir, and the interface energy includes what that gained; had the two crystals been their only source, with pure elements left over, the same cells would give 0.59 J/m², or less if those elements reacted in turn", "in cells 1 and 4 the thin contact has sheared, changed its structure or lost its order, as most atoms in its middle have left its crystal's sites, and the interface energy includes what that gained"]}, "run_times": ["structure search with the learned potential PET-MAD, 8 runs (117 to 176 atoms): 441 to 1,012 s each on 16 vCPUs (AMD EPYC, Intel Xeon).", "r²SCAN relaxation in our DFT code, 4 runs (117 to 164 atoms): 76 to 211 s each on 16 vCPUs (AMD EPYC).", "r²SCAN single point in our DFT code (133 atoms): 1,305 s on 16 vCPUs (Intel Xeon).", "r²SCAN single point in our DFT code, 3 runs (117 to 164 atoms): 172 to 183 s each on 16 vCPUs (Intel Xeon)."]}